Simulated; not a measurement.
{"step": "Si–Si + HF → Si–F + H–Si", "site": "a vacancy of O", "place": "1.2 Å into the amorphous SiO₂ from interface 1, the upper (001) face of Si₀.₇₅Ge₀.₂₅ under SiO₂", "stack": "HfO₂/SiO₂ on Si₀.₇₅Ge₀.₂₅(001)", "series": ["the reactions of one O vacancy (at O107, a vacancy of O) in a stack of HfO₂/SiO₂ on Si₀.₇₅Ge₀.₂₅(001), by the reagent", "the step Si–Si + HF → Si–F + H–Si, at the O vacancy of amorphous SiO₂ in a stack of HfO₂/SiO₂ on Si₀.₇₅Ge₀.₂₅(001), by its depth at interface 1, the upper (001) face of Si₀.₇₅Ge₀.₂₅ under SiO₂", "Si–Si + HF → Si–F + H–Si, at the vacancy that O107 leaves in a stack of HfO₂/SiO₂ on Si(001), and in stacks of the same bonding, by the channel's share of Ge"], "model": "The clean cell has 289 atoms and is 10.9 × 10.9 Å in the plane. It repeats 16 Å of Si₀.₇₅Ge₀.₂₅, 6 Å of amorphous SiO₂, 10 Å of amorphous HfO₂ and 6 Å of amorphous SiO₂, with no vacuum. The cell is a periodic stack of 16 Å of Si₀.₇₅Ge₀.₂₅(001), at Si's r²SCAN lattice in the plane, and 10 Å of amorphous HfO₂, of about 9.5 g/cm³, with 6 Å of amorphous SiO₂ between them on each side. The alloy is ordered, and its outermost plane on each face is all Si. The channel's two faces have 24 Si–O and 4 Si–H bonds, and 2 Si–Si between their own atoms. The film has just enough oxygen to close every shell. The learned potentials NEP89 and PET-MAD melted the film and cooled it over about 160 ps, with restraints that kept the faces' chosen bonds, the layers and a small dipole, and kept it from crystallising. It was chosen from several such quenches for a clean gap and a weak field in the channel, in r²SCAN, as HfO₂/SiO₂ on Si(001), whose elements were then changed. r²SCAN made and undid 12 defects in it, to let it settle, and relaxed its atoms and its period. A real interface has many local structures, and this is only one model.", "method": "Plane-wave PAW DFT in our DFT code, with waves that fade out about a cutoff of 510 eV and end at 561, the one k-point (¼, ¼, ¼) and 0.01 eV of Gaussian smearing. A model of springs sketched routes for this step, with its possible partners and the sides from which they meet. A learned potential followed those, and proposed 2 routes. The meta-GGA r²SCAN took a single point at each one's top, and relaxed the ends of each, with all atoms free in a fixed lattice. It ran a climbing-image nudged elastic band of five inner images on 2 of them, and the one with about the lowest top is given, with a preference for the named bonds and for low ends. The screened hybrid HSE06 then relaxed that route's ends and band again. The values in the double range-separated hybrid HISS are single points on HSE06's structures. The values in r²SCAN+rVV10 and the GGA RPBE are single points on r²SCAN's structures. The periodic images of each stage's fitted dipole are removed by this study's own model of layered dielectrics. Every functional's start, top and end were solved with a search for lower electronic states. This is one step at one site of one model, and another mechanism can be lower. The energies have no vibrations, tunnelling or temperature.", "known_errors": "Against 10 measured activation energies of H₂'s reaction with dangling bonds and of the H's loss, with zero-point terms, HSE06 was 0.35 eV off on average (16% of their size). That missed our marks, but beat predicting no change between like cases. The others' mean misses were: HISS 0.36 eV (17%), r²SCAN 0.39 eV (18%). At the Si and Ge of a channel, its barriers counted from H₂ in the gas were on average 0.33 eV too low (21%), and its energies to free an H atom 0.48 eV too high (18%). Some of the measured barriers count from H₂ dissolved in the oxide, which could move that first error by 0.1 eV (6%) either way. Those are all in Si, SiGe, SiC or SiO₂, and no other material's, passivant's or step's energy was checked. In 162 cases drawn at random, a wider search from another seed found a top over 0.1 eV lower in r²SCAN for 11, by up to 1.05 eV (65% of its barrier). In 124 cases, VASP's r²SCAN barrier on the same structures differed by 0.01 eV on average (0.9%). A site alone was relaxed once from the clean stack's structure, with no search for lower forms. ", "notes": ["In HSE06 and r²SCAN an atom over 5 Å away moves by over 0.4 Å between the ends, so the energies may include a change in the stack itself.", "The two paths differ in whether O190–Hf230 changes, so some of the functionals' spread may come from that."], "conventions": "The reaction energy is the end's less the start's. Each is this route's own local minimum, with the reactants or the products side by side, and their lowest form can lie well under it. Atoms keep their numbers in the clean stack, but for added ones and the site's own H, which follow those, and z runs across the layers. Each near atom is given in one periodic image, so a bond may cross the cell's edge. An IAO charge is an atom's charge in our DFT code's intrinsic atomic orbitals.", "bonds_in_HSE06": {"broken": ["Si96–Si175", "O173–Hf208", "Hf239–O273", "Hf239–O286", "F290–H291"], "formed": ["Si96–H291", "O121–Hf239", "Si175–F290", "O190–Hf230", "Hf245–O249"]}, "barrier_eV": {"HSE06": 0.98, "HISS": 0.95, "r²SCAN": 0.93, "r²SCAN+rVV10": 0.93, "RPBE": 1.19}, "reverse_barrier_eV": {"HSE06": 3.37, "HISS": 3.83, "r²SCAN": 3.28, "r²SCAN+rVV10": 3.21, "RPBE": 2.55}, "reaction_energy_eV": {"HSE06": -2.4, "HISS": -2.87, "r²SCAN": -2.35, "r²SCAN+rVV10": -2.28, "RPBE": -1.36}, "eV over the neutral site alone and HF in the gas": {"start": {"HSE06": -0.14, "HISS": -0.17, "r²SCAN": -0.3, "r²SCAN+rVV10": -0.45, "RPBE": 0.08}, "top": {"HSE06": 0.83, "HISS": 0.78, "r²SCAN": 0.62, "r²SCAN+rVV10": 0.48, "RPBE": 1.27}, "end": {"HSE06": -2.54, "HISS": -3.04, "r²SCAN": -2.65, "r²SCAN+rVV10": -2.73, "RPBE": -1.27}}, "agreement_of_the_functionals": {"spread_of_the_barrier": "0.26 eV, or 27% of HSE06's barrier", "all_give_the_reaction_energy_one_sign": true}, "paths": {"HSE06": {"distance_along_it_angstrom": [0.0, 1.15, 2.4, 3.48, 5.05, 6.78, 8.34], "uncorrected_energy_eV": [0.0, 0.18, 0.44, 0.98, -1.84, -2.33, -2.4], "lengths_angstrom": {"Si96–Si175": [2.61, 2.61, 2.76, 3.13, 3.95, 4.07, 4.1], "Si96–H291": [3.77, 3.18, 2.37, 1.97, 1.45, 1.47, 1.47], "O121–Hf239": [3.19, 3.16, 3.1, 3.07, 3.01, 2.73, 2.56], "O173–Hf208": [2.45, 2.46, 2.46, 2.48, 2.5, 2.63, 3.16], "Si175–F290": [3.41, 2.91, 2.73, 2.01, 1.58, 1.57, 1.58], "O190–Hf230": [3.07, 3.06, 3.05, 3.05, 3.04, 3.03, 2.61], "Hf239–O273": [2.45, 2.46, 2.5, 2.52, 2.55, 2.78, 3.06], "Hf239–O286": [2.81, 2.81, 2.84, 2.85, 2.89, 3.05, 3.27], "Hf245–O249": [3.0, 3.0, 2.94, 2.81, 2.57, 2.56, 2.39], "F290–H291": [0.94, 0.92, 0.93, 1.04, 1.84, 2.12, 2.21]}}, "r²SCAN": {"distance_along_it_angstrom": [0.0, 1.3, 2.62, 4.01, 5.55, 7.16, 8.59], "uncorrected_energy_eV": [0.0, 0.04, 0.32, 0.93, -1.76, -2.28, -2.35], "lengths_angstrom": {"Si96–Si175": [2.61, 2.6, 2.68, 3.1, 3.91, 4.05, 4.05], "Si96–H291": [3.75, 3.35, 2.53, 1.95, 1.45, 1.47, 1.47], "O121–Hf239": [3.2, 3.19, 3.13, 3.09, 3.05, 2.85, 2.5], "O173–Hf208": [2.45, 2.45, 2.46, 2.47, 2.49, 2.52, 2.88], "Si175–F290": [3.38, 3.08, 2.85, 2.04, 1.58, 1.57, 1.57], "Hf239–O273": [2.42, 2.42, 2.45, 2.47, 2.49, 2.59, 2.97], "Hf239–O286": [2.76, 2.76, 2.77, 2.8, 2.82, 2.94, 3.16], "Hf245–O249": [3.0, 2.99, 2.96, 2.82, 2.57, 2.58, 2.56], "F290–H291": [0.95, 0.93, 0.93, 1.06, 1.84, 2.1, 2.2]}}}, "hydrogen's_vibrations_in_r²SCAN": {"moving_atoms_with_all_others_held": ["H291"], "harmonic_modes_per_cm": {"start": [615, 781, 3413], "top": [415, 769, 1599], "end": [636, 831, 2226]}, "note": "The top's unstable mode needs atoms that are held here, so it isn't among these, and the top's zero-point term keeps a mode too many.", "zero_point_energy_to_add_eV": {"barrier": {"H": -0.126, "D": -0.089}, "reverse_barrier": {"H": -0.056, "D": -0.04}, "reaction_energy": {"H": -0.069, "D": -0.049}}}, "rates": {"about": "Estimates as (kT/h) exp(−barrier/kT), with any zero-point term above, and with no entropy or tunnelling. They are for atoms that already lie as at that end, so the supply of a reactant isn't in them. A barrier under 0.15 eV has none, nor has a path with no top between its ends, or an end that is held or that lies over a dip. The isotope ratio is from the harmonic partition functions of the modes above. An error of 0.1 eV is a factor of 18 at 125 °C, and of 6 at 400 °C.", "forward at 125 °C": {"log10_per_second": {"HSE06": 2.1, "HISS": 2.5, "r²SCAN": 2.7, "r²SCAN+rVV10": 2.7, "RPBE": -0.5}, "spread_in_decades": 3.2, "rate_over_that_with_D_for_every_moving_H": 2.7}, "forward at 400 °C": {"log10_per_second": {"HSE06": 6.8, "HISS": 7.0, "r²SCAN": 7.1, "r²SCAN+rVV10": 7.1, "RPBE": 5.2}, "spread_in_decades": 1.9, "rate_over_that_with_D_for_every_moving_H": 1.7}, "reverse at 125 °C": {"log10_per_second": {"HSE06": -29.0, "HISS": -34.9, "r²SCAN": -27.9, "r²SCAN+rVV10": -27.0, "RPBE": -18.7}, "spread_in_decades": 16.2, "rate_over_that_with_D_for_every_moving_H": 1.5}, "reverse at 400 °C": {"log10_per_second": {"HSE06": -11.7, "HISS": -15.1, "r²SCAN": -11.0, "r²SCAN+rVV10": -10.5, "RPBE": -5.5}, "spread_in_decades": 9.6, "rate_over_that_with_D_for_every_moving_H": 1.2}}, "electrons_in_HSE06": {"gap of Si₀.₇₅Ge₀.₂₅, eV": 0.91, "start": {"iao_charges": {"F290": -0.52, "H291": 0.46, "Si175": 1.45, "Si96": 0.57}}, "top": {"iao_charges": {"F290": -0.44, "H291": 0.31, "Si175": 1.69, "Si96": 0.4}}, "end": {"iao_charges": {"F290": -0.55, "H291": -0.1, "Si175": 1.92, "Si96": 0.7}}}, "ends_in_HSE06": {"start": [{"atom": "F290", "bonds_angstrom": {"H291": 0.942}}, {"atom": "H291", "bonds_angstrom": {"F290": 0.942}}, {"atom": "Si175", "bonds_angstrom": {"O205": 1.627, "O129": 1.634, "O242": 1.675, "Si96": 2.611}, "bond_angles_degrees": [99.1, 105.7, 106.9, 107.0, 113.2, 123.2]}, {"atom": "Si96", "bonds_angstrom": {"O99": 1.65, "Si88": 2.407, "Ge87": 2.533, "Si175": 2.611}, "bond_angles_degrees": [97.0, 98.0, 101.7, 104.6, 107.2, 143.4]}], "end": [{"atom": "F290", "bonds_angstrom": {"Si175": 1.576}}, {"atom": "H291", "bonds_angstrom": {"Si96": 1.472}}, {"atom": "Si175", "bonds_angstrom": {"F290": 1.576, "O205": 1.592, "O129": 1.6, "O242": 1.6}, "bond_angles_degrees": [103.4, 106.5, 109.1, 110.2, 113.0, 114.7]}, {"atom": "Si96", "bonds_angstrom": {"H291": 1.472, "O99": 1.649, "Si88": 2.33, "Ge87": 2.344}, "bond_angles_degrees": [106.3, 106.9, 107.4, 110.7, 112.1, 113.5]}]}, "near_atoms_in_HSE06_angstrom": {"start": {"H291": [-0.38, 2.43, -0.25], "F290": [-0.38, 1.52, 0.0], "Si96": [-0.3, -1.19, -1.31], "Si175": [0.96, -1.46, 0.95], "O205": [2.4, -0.71, 0.98], "O100": [2.51, 1.31, -0.58], "O242": [0.24, -1.2, 2.44], "O99": [-1.53, -2.27, -1.15], "O129": [1.3, -3.06, 0.86], "Ge87": [-1.56, 0.48, -2.75], "Si275": [3.43, 0.4, 0.41], "O201": [-2.11, 1.17, 2.89], "H104": [-3.39, 1.88, -0.38], "Si88": [1.1, -2.11, -3.03], "Si89": [2.79, 2.11, -1.97], "O289": [-1.33, 3.54, 1.93], "O262": [0.36, 2.22, 3.32], "Si138": [-1.23, 2.51, 3.17], "O105": [-0.47, 4.07, -0.52], "Si269": [0.46, -0.97, 4.05], "H102": [3.06, -3.22, -0.85], "Si95": [-2.79, -3.18, -1.71], "Si86": [1.11, 3.24, -3.17], "Si91": [2.29, -3.8, -1.97], "Si251": [-0.85, 4.7, 0.95], "Si78": [-0.32, 1.85, -4.37], "O169": [-2.77, -3.41, 2.21], "Si217": [1.8, -4.45, 1.56], "O252": [-0.87, -0.38, 4.89], "Si94": [0.06, 4.87, -1.89], "Ge79": [-2.93, -0.76, -4.43], "O221": [2.0, -4.18, 3.13], "O249": [0.57, -2.37, 4.92], "Ge80": [-0.31, -3.47, -4.46], "O190": [-0.91, -4.42, 4.01], "O121": [2.24, 2.2, 5.25], "O286": [-3.33, 1.32, 5.5], "O173": [-4.58, -0.71, 4.8], "Hf230": [-1.14, -2.3, 6.22], "Hf208": [-4.29, 0.24, 7.04], "Hf239": [5.3, 2.97, 5.7], "Hf245": [1.7, -2.92, 7.65], "O273": [-5.02, 2.27, 7.98]}, "top, those over 0.1 Å from the start": {"H291": [0.0, 0.0, 0.0], "F290": [0.22, 0.42, 0.93], "Si96": [-0.36, -1.13, -1.58], "Si175": [1.1, -1.37, 1.18], "O205": [2.56, -0.71, 1.08], "O242": [0.38, -1.34, 2.65], "O99": [-1.56, -2.23, -1.3], "O129": [1.29, -2.96, 0.87], "Ge87": [-1.62, 0.52, -2.93], "Si88": [1.07, -2.11, -3.18], "O289": [-1.19, 3.43, 1.89], "O262": [0.4, 2.18, 3.45], "O105": [-0.53, 4.15, -0.58], "Si269": [0.51, -0.99, 4.23], "H102": [3.0, -3.14, -0.92], "O252": [-0.85, -0.42, 5.0], "Ge79": [-2.99, -0.78, -4.52], "O249": [0.65, -2.38, 5.1], "Ge80": [-0.34, -3.48, -4.56], "O121": [2.36, 2.23, 5.28]}, "end, those over 0.1 Å from the start": {"H291": [0.12, -0.11, -0.95], "F290": [-0.07, -1.09, 1.02], "Si96": [-0.55, -0.85, -2.03], "Si175": [1.35, -1.54, 1.54], "O205": [2.54, -0.7, 0.9], "O242": [1.26, -1.27, 3.12], "O99": [-1.61, -1.98, -1.44], "O129": [1.51, -3.08, 1.14], "Ge87": [-1.82, 0.69, -3.26], "Si275": [3.47, 0.46, 0.29], "O201": [-1.84, 1.01, 2.92], "H104": [-3.31, 1.92, -0.6], "Si88": [0.99, -2.02, -3.32], "Si89": [2.72, 2.2, -2.04], "O289": [-0.99, 3.32, 1.9], "O262": [0.61, 2.09, 3.49], "Si138": [-0.99, 2.37, 3.2], "O105": [-0.51, 4.17, -0.61], "Si269": [0.76, -1.04, 4.6], "H102": [2.84, -3.02, -0.93], "Si95": [-2.76, -3.07, -1.8], "Si86": [1.02, 3.32, -3.24], "Si91": [2.12, -3.63, -2.06], "Si251": [-0.73, 4.58, 0.94], "Si78": [-0.38, 2.03, -4.6], "O169": [-2.65, -3.41, 2.29], "Si217": [1.92, -4.55, 1.67], "O252": [-0.85, -0.84, 4.82], "Si94": [-0.02, 4.96, -1.96], "Ge79": [-3.14, -0.74, -4.67], "O221": [2.05, -4.41, 3.27], "O249": [0.93, -2.45, 5.43], "Ge80": [-0.4, -3.43, -4.66], "O190": [-0.88, -4.18, 4.3], "O121": [2.79, 2.22, 5.17], "O286": [-3.07, 1.02, 5.55], "O173": [-4.64, -0.73, 4.28], "Hf230": [-1.14, -2.48, 6.26], "Hf208": [-4.16, 0.24, 7.24], "Hf239": [5.21, 3.0, 5.49], "O273": [-4.83, 2.05, 8.28]}}, "other_routes_in_r²SCAN": ["Its top lies 0.01 eV over the given one's, and in it O169–H291 also breaks and F290–H291 doesn't change as named."], "run_times": ["r²SCAN relaxation in our DFT code (289 atoms): 197 s on 16 vCPUs (AMD EPYC).", "r²SCAN single point with a search for lower states in our DFT code, 4 runs (289 to 290 atoms): 242 to 652 s each on 32 vCPUs (AMD EPYC, Intel Xeon).", "sketches of the reaction's routes from a model of springs: 4 s on 2 vCPUs (AMD EPYC).", "searches for saddles and their ends with a learned potential, and not DFT (290 atoms): 101 s on one shared H100.", "r²SCAN single point in our DFT code, 2 runs (290 atoms): 107 to 150 s each on 16 vCPUs (AMD EPYC, AMD EPYC 9755).", "r²SCAN relaxation of a reaction's end in our DFT code, 4 runs (288 to 290 atoms): 257 to 434 s each on 16 vCPUs (AMD EPYC, Intel Xeon).", "r²SCAN relaxation of a reaction's end in our DFT code (290 atoms): 17 s on one H100.", "r²SCAN elastic band in our DFT code, 2 runs (290 atoms): 1,182 to 2,109 s each on 32 vCPUs (AMD EPYC).", "r²SCAN single point with a search for lower states in our DFT code (288 atoms): 21 s on one H100.", "HSE06 relaxation in our DFT code (289 atoms): 642 s on 32 vCPUs (AMD EPYC).", "HSE06 single point with a search for lower states in our DFT code (289 atoms): 87 s on one H200.", "HSE06 relaxation of a reaction's end in our DFT code, 2 runs (290 atoms): 490 to 861 s each on 32 vCPUs (AMD EPYC).", "HSE06 elastic band in our DFT code (290 atoms): 225 s on one H100.", "HSE06 single point with a search for lower states in our DFT code, 4 runs (288 to 290 atoms): 81 to 85 s each on one H100.", "HSE06 relaxation of a reaction's end in our DFT code (288 atoms): 29 s on one H100.", "HISS single point with a search for lower states in our DFT code, 5 runs (288 to 290 atoms): 99 to 109 s each on one H100.", "RPBE single point with a search for lower states in our DFT code, 4 runs (289 to 290 atoms): 91 to 298 s each on 32 vCPUs (AMD EPYC, Intel Xeon).", "RPBE single point with a search for lower states in our DFT code (288 atoms): 22 s on one H100.", "r²SCAN+rVV10 single point with a search for lower states in our DFT code, 4 runs (289 to 290 atoms): 119 to 662 s each on 32 vCPUs (AMD EPYC).", "r²SCAN+rVV10 single point with a search for lower states in our DFT code (288 atoms): 16 s on one H100.", "r²SCAN displacements of hydrogen in our DFT code, 3 runs (290 atoms): 359 to 964 s each on 16 vCPUs (AMD EPYC, Intel Xeon)."]}